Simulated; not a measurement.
{"material": "amorphous SiO₂/largely crystalline HfO₂ with an oxide layer of 75% B and 25% Lu", "family": "dipole layers between amorphous silica and largely crystalline hafnia", "design": {"dopant": "Lu", "codopant": "B", "share": 75}, "added_cations_1e14_per_cm2": {"B": 5.44, "Lu": 1.81}, "method": "Learned potentials made this structure. NEP89 quenched the two films, and PET-MAD relaxed them, and then, with every mass set to 25 u, melted the middle of the stack at 5000 K, held it at 3200 K for 4.5 ps, cooled it to 1400 K in 9 ps and then to 100 K, and relaxed it. r²SCAN at 500 eV (PAW, Γ point, dipole correction) then relaxed it for up to 12 steps, towards 0.12 eV/Å. Atoms tagged 0 stayed where the potentials put them, and those tagged 2 moved as one body. The undoped stacks' and crystalline oxides' values were calculated beforehand in the DFT code, with the same PAW files. A threshold shift is the vacuum step of a blank, which is the same stack with a layer of HfO₂, less this stack's.", "check_against_measurements": "This method missed its check: for six elements, differences between mean shifts were 0.32 V off, where 0.25 was allowed and predicting no change gives 0.44. That supports a large change's direction, and not its size. The other quantities are unchecked. No measured shift was compared for B. No measured shift was compared for Lu.", "limits": "There is no silicon channel, gate metal or fixed charge, and the layer was put at the interface by hand. The potentials have no explicit long-range electrostatics. PET-MAD's energies favour large dipoles more than r²SCAN's do, so it probably exaggerates differences between layers. The slab's free faces can set its gap. The melt's height is fixed by an assumed volume for each oxide, which the added thickness mostly repeats.", "note": "This is one small glass. Its step scatters from glass to glass by 0.6 to 1.2 V, depending on the layer, so only the mean of many is a prediction. A state's shares are as the DFT code divides it among the atoms, and another division would give other shares.", "zero_of_the_shifts": "The blank only adds HfO₂ to HfO₂, which should shift nothing, yet its vacuum step lies 0.26 ± 0.05 V from that of the stack with no layer, for an unknown cause. So the zero of these shifts is unsure by about that much, and those from the blank were mostly more negative than the measured ones. This layer's mean shift is negative from the blank and positive from the stack with no layer, so the calculation doesn't show which way it moves a threshold.", "threshold_shift_of_all_cells_V": {"mean": -0.133, "standard_error": 0.079, "cells": 128, "mean_from_the_stack_with_no_layer": 0.132}, "r2SCAN": {"vacuum_step_hafnia_less_silica_eV": -1.913, "slab_gap_eV": 3.657, "highest_filled_state_shares": {"O": 0.9, "Si": 0.04, "Hf": 0.0, "B": 0.0, "Lu": 0.05}, "lowest_empty_state_shares": {"O": 0.41, "Si": 0.0, "Hf": 0.58, "B": 0.01, "Lu": 0.0}, "threshold_shift_V": 0.291, "largest_force_left_eV_per_angstrom": 0.11, "dopants": {"B": {"effective_coordination_number": 2.96, "oxygen_bond_angstrom": 1.369, "share_of_its_oxygens_on_Si": 0.18, "share_of_its_oxygens_on_Hf": 0.71}, "Lu": {"effective_coordination_number": 4.98, "oxygen_bond_angstrom": 2.183, "share_of_its_oxygens_on_Si": 0.5, "share_of_its_oxygens_on_Hf": 0.4}}, "Si_O_Si_bridges": 43, "oxygens_on_one_Si": 10, "O_O_bonds": 0}, "structure_from_the_learned_potentials": {"cell_angstrom": [10.5, 10.5, 29.0], "elements": "O Si O Si O O O Si Si Si Si O O O O O O O Si O O O O O O O O Si Si O O O Si Si Si Si O O O O O Si O Si Si O O Si O O O Si Si Si O O Si O O O O O O O O O O Si Si O O Si O O O O Hf O Hf O Hf O O O O O O O Hf O O O O Hf O Hf Hf Hf Hf Hf O O O O O O O O Hf Hf O O O O O O O O Hf Hf O O Hf O Hf O O Hf O Hf O Hf O O Hf O Hf O Hf Hf O Hf O O B B O B O O B O O B Lu O O B O O Lu O O O", "tags": "11100011011101111000110011011101001011001111000111100000000100000100000112211211111112122112122122112222121111211122211212222222211211212212112211111111111111111111", "positions_angstrom": [[8.283, 5.848, 12.224], [4.406, 0.368, 13.23], [6.115, 2.393, 9.818], [8.991, 2.382, 6.514], [5.299, 9.043, 7.413], [9.316, 6.219, 5.428], [2.864, 0.892, 13.338], [1.253, 1.043, 13.018], [4.609, 7.704, 7.996], [1.608, 3.92, 11.523], [5.02, 2.029, 10.946], [1.838, 10.443, 10.31], [9.418, 9.768, 7.775], [1.181, 2.419, 12.1], [7.047, 5.66, 10.028], [2.958, 4.534, 12.236], [4.24, 4.984, 9.955], [3.86, 3.095, 8.301], [1.38, 1.75, 6.873], [6.755, 5.609, 5.42], [5.212, 3.296, 11.967], [4.541, 7.784, 9.565], [10.026, 8.776, 5.427], [5.055, 3.831, 6.161], [6.548, 2.466, 16.215], [8.905, 3.465, 11.184], [8.08, 2.36, 7.868], [4.421, 4.674, 11.551], [9.416, 4.976, 11.411], [2.193, 8.183, 11.536], [10.437, 7.407, 7.625], [7.955, 1.873, 12.621], [5.292, 5.45, 6.094], [2.692, 6.386, 6.445], [2.708, 0.972, 9.528], [8.342, 5.941, 9.053], [5.321, 5.925, 12.074], [9.648, 5.568, 9.911], [0.071, 2.704, 6.786], [8.96, 0.892, 5.809], [1.869, 4.096, 9.897], [9.643, 1.241, 15.452], [0.392, 4.881, 12.044], [1.097, 9.238, 11.079], [9.948, 10.167, 6.277], [8.339, 5.241, 7.613], [8.464, 3.611, 5.595], [7.387, 1.612, 9.125], [0.465, 1.21, 14.486], [0.568, 10.208, 12.363], [5.123, 0.628, 11.762], [4.161, 2.634, 6.779], [5.199, 0.071, 7.928], [8.218, 5.172, 5.994], [0.951, 0.298, 6.274], [2.693, 2.35, 6.107], [10.4, 7.28, 5.994], [2.547, 5.174, 7.538], [3.906, 0.121, 8.906], [10.401, 8.703, 10.041], [8.208, 7.57, 8.894], [5.4, 6.366, 7.461], [3.919, 6.022, 5.41], [6.625, 0.3, 8.635], [1.715, 1.569, 8.436], [3.451, 2.04, 10.523], [4.995, 1.237, 6.802], [9.597, 8.398, 8.625], [3.162, 4.442, 8.866], [3.12, 7.67, 7.339], [1.366, 6.71, 5.593], [6.899, 6.438, 11.484], [8.568, 8.216, 15.464], [1.793, 9.678, 23.585], [1.794, 6.18, 23.59], [8.83, 2.678, 15.278], [2.972, 1.097, 17.221], [1.792, 2.678, 23.586], [9.433, 6.808, 16.523], [8.147, 2.134, 18.893], [9.819, 0.94, 19.094], [7.742, 5.362, 16.121], [4.947, 7.862, 17.564], [7.852, 7.096, 18.291], [2.583, 8.898, 19.095], [4.198, 4.431, 21.576], [7.015, 0.087, 17.617], [9.448, 4.436, 21.575], [2.944, 7.929, 23.161], [2.534, 4.264, 19.127], [0.1, 6.299, 19.949], [9.452, 7.928, 21.576], [8.43, 9.97, 19.562], [2.941, 0.929, 23.158], [6.719, 0.931, 21.772], [0.567, 4.498, 19.272], [0.358, 9.678, 22.056], [5.609, 6.18, 22.06], [4.359, 8.157, 19.435], [9.225, 8.071, 19.441], [9.445, 0.935, 21.573], [1.473, 4.431, 21.771], [9.484, 9.682, 23.524], [9.482, 2.683, 23.526], [5.56, 9.613, 19.945], [9.486, 6.18, 23.532], [6.618, 4.419, 18.324], [9.988, 1.191, 17.05], [5.769, 0.58, 16.259], [8.066, 3.451, 17.34], [6.723, 4.432, 21.77], [5.16, 6.222, 19.691], [0.206, 2.617, 19.882], [10.272, 8.017, 17.801], [4.194, 0.93, 21.576], [7.045, 6.18, 23.589], [4.235, 9.681, 23.534], [1.558, 0.48, 18.531], [4.522, 4.267, 19.354], [8.19, 0.931, 23.158], [0.386, 9.597, 19.885], [4.235, 6.178, 23.529], [8.194, 7.929, 23.16], [1.478, 7.93, 21.77], [2.941, 4.428, 23.16], [7.042, 2.682, 23.587], [6.725, 7.929, 21.772], [5.605, 2.681, 22.06], [7.044, 9.679, 23.586], [6.507, 0.836, 19.325], [3.819, 10.302, 16.007], [5.606, 9.679, 22.061], [5.504, 2.62, 19.957], [6.498, 9.381, 15.335], [0.356, 2.681, 22.057], [2.257, 4.962, 16.042], [8.192, 4.431, 23.159], [1.47, 0.93, 21.769], [7.021, 2.616, 14.171], [0.358, 6.181, 22.06], [5.848, 6.447, 15.435], [6.199, 6.235, 17.54], [4.2, 7.936, 21.579], [4.232, 2.68, 23.528], [3.256, 4.298, 16.642], [7.876, 9.36, 15.294], [9.758, 4.583, 17.737], [1.567, 9.759, 19.172], [4.337, 4.864, 17.316], [5.402, 1.272, 14.216], [1.861, 6.219, 15.578], [6.593, 7.963, 11.666], [4.435, 9.271, 13.419], [6.737, 5.468, 15.108], [4.465, 8.216, 15.33], [2.736, 7.17, 15.267], [6.638, 4.535, 14.155], [8.453, 2.21, 11.408], [8.497, 0.113, 15.077], [3.128, 2.911, 16.606], [4.365, 8.035, 11.542], [8.417, 1.336, 10.341], [4.708, 1.074, 18.068], [0.497, 6.365, 15.509]]}, "structure_after_r2SCAN": {"cell_angstrom": [10.5, 10.5, 29.0], "elements": "O Si O Si O O O Si Si Si Si O O O O O O O Si O O O O O O O O Si Si O O O Si Si Si Si O O O O O Si O Si Si O O Si O O O Si Si Si O O Si O O O O O O O O O O Si Si O O Si O O O O Hf O Hf O Hf O O O O O O O Hf O O O O Hf O Hf Hf Hf Hf Hf O O O O O O O O Hf Hf O O O O O O O O Hf Hf O O Hf O Hf O O Hf O Hf O Hf O O Hf O Hf O Hf Hf O Hf O O B B O B O O B O O B Lu O O B O O Lu O O O", "tags": "11100011011101111000110011011101001011001111000111100000000100000100000112211211111112122112122122112222121111211122211212222222211211212212112211111111111111111111", "positions_angstrom": [[8.297, 5.776, 12.213], [4.481, 0.297, 13.191], [6.156, 2.384, 9.833], [8.991, 2.382, 6.514], [5.299, 9.043, 7.413], [9.316, 6.219, 5.428], [2.949, 0.835, 13.305], [1.336, 0.996, 13.005], [4.609, 7.704, 7.996], [1.629, 3.884, 11.528], [5.042, 1.989, 10.928], [1.838, 10.452, 10.325], [9.418, 9.768, 7.775], [1.232, 2.38, 12.113], [7.053, 5.629, 10.022], [2.979, 4.495, 12.245], [4.246, 4.953, 9.972], [3.86, 3.095, 8.301], [1.38, 1.75, 6.873], [6.755, 5.609, 5.42], [5.226, 3.234, 11.981], [4.55, 7.755, 9.562], [10.026, 8.776, 5.427], [5.055, 3.831, 6.161], [6.717, 2.294, 16.18], [8.943, 3.42, 11.101], [8.08, 2.36, 7.868], [4.439, 4.613, 11.557], [9.437, 4.928, 11.383], [2.195, 8.16, 11.495], [10.437, 7.407, 7.625], [8.097, 1.812, 12.594], [5.292, 5.45, 6.094], [2.692, 6.386, 6.445], [2.708, 0.968, 9.523], [8.342, 5.941, 9.053], [5.36, 5.836, 12.09], [9.653, 5.571, 9.908], [0.071, 2.704, 6.786], [8.96, 0.892, 5.809], [1.88, 4.075, 9.905], [9.754, 1.168, 15.411], [0.401, 4.825, 12.047], [1.098, 9.23, 11.067], [9.948, 10.167, 6.277], [8.339, 5.241, 7.613], [8.464, 3.611, 5.595], [7.409, 1.594, 9.116], [0.604, 1.147, 14.501], [0.612, 10.175, 12.38], [5.167, 0.576, 11.72], [4.161, 2.634, 6.779], [5.199, 0.071, 7.928], [8.218, 5.172, 5.994], [0.951, 0.298, 6.274], [2.693, 2.35, 6.107], [10.4, 7.28, 5.994], [2.547, 5.174, 7.538], [3.906, 0.121, 8.906], [10.4, 8.707, 10.037], [8.208, 7.57, 8.894], [5.4, 6.366, 7.461], [3.919, 6.022, 5.41], [6.625, 0.3, 8.635], [1.715, 1.569, 8.436], [3.472, 2.024, 10.521], [4.995, 1.237, 6.802], [9.597, 8.398, 8.625], [3.162, 4.442, 8.866], [3.12, 7.67, 7.339], [1.366, 6.71, 5.593], [6.915, 6.374, 11.49], [8.755, 8.106, 15.41], [1.941, 9.478, 23.525], [1.942, 5.98, 23.529], [8.952, 2.599, 15.2], [3.115, 0.913, 17.165], [1.939, 2.477, 23.526], [9.602, 6.672, 16.449], [8.268, 1.95, 18.894], [9.933, 0.766, 19.072], [7.913, 5.206, 16.079], [5.087, 7.685, 17.513], [8.031, 6.911, 18.239], [2.726, 8.718, 19.04], [4.346, 4.23, 21.516], [7.163, -0.089, 17.561], [9.596, 4.236, 21.515], [3.092, 7.729, 23.101], [2.7, 4.087, 19.062], [0.27, 6.111, 19.894], [9.599, 7.728, 21.516], [8.578, 9.764, 19.508], [3.088, 0.728, 23.098], [6.867, 0.731, 21.712], [0.734, 4.31, 19.222], [0.506, 9.478, 21.996], [5.757, 5.98, 22.0], [4.489, 7.956, 19.376], [9.392, 7.878, 19.385], [9.592, 0.734, 21.513], [1.621, 4.23, 21.711], [9.632, 9.482, 23.464], [9.63, 2.482, 23.466], [5.701, 9.394, 19.883], [9.634, 5.98, 23.471], [6.796, 4.241, 18.272], [10.031, 1.166, 17.026], [5.926, 0.428, 16.206], [8.254, 3.256, 17.306], [6.871, 4.231, 21.71], [5.321, 6.036, 19.639], [0.371, 2.424, 19.825], [10.448, 7.845, 17.753], [4.342, 0.729, 21.516], [7.193, 5.979, 23.529], [4.383, 9.481, 23.473], [1.639, 0.246, 18.383], [4.7, 4.071, 19.288], [8.338, 0.73, 23.097], [0.54, 9.405, 19.838], [4.383, 5.977, 23.469], [8.342, 7.729, 23.1], [1.626, 7.729, 21.71], [3.088, 4.227, 23.1], [7.19, 2.482, 23.527], [6.873, 7.728, 21.712], [5.753, 2.481, 21.999], [7.192, 9.478, 23.526], [6.633, 0.634, 19.269], [3.965, 10.135, 15.962], [5.754, 9.479, 22.0], [5.66, 2.43, 19.904], [6.661, 9.238, 15.253], [0.503, 2.48, 21.996], [2.406, 4.786, 16.027], [8.34, 4.23, 23.099], [1.617, 0.729, 21.709], [7.127, 2.506, 14.122], [0.505, 5.981, 22.0], [6.039, 6.33, 15.403], [6.367, 6.062, 17.502], [4.348, 7.735, 21.518], [4.38, 2.479, 23.468], [3.42, 4.123, 16.612], [8.042, 9.239, 15.227], [9.923, 4.404, 17.702], [1.688, 9.554, 19.075], [4.513, 4.681, 17.266], [5.506, 1.151, 14.186], [2.054, 6.031, 15.501], [6.6, 7.896, 11.682], [4.502, 9.204, 13.393], [6.908, 5.337, 15.073], [4.644, 8.072, 15.271], [2.972, 6.919, 15.106], [6.765, 4.417, 14.12], [8.534, 2.156, 11.356], [8.632, 0.015, 15.042], [3.302, 2.732, 16.581], [4.362, 7.957, 11.54], [8.461, 1.279, 10.3], [4.843, 0.9, 18.026], [0.695, 6.247, 15.474]]}, "run_times": ["melt and quench of 2 cells with the learned potential PET-MAD, 64 runs (164 atoms): 1,990 to 3,538 s each on 4 vCPUs (AMD EPYC, Intel Xeon).", "r²SCAN relaxation, 128 runs (164 atoms): 103 to 1,039 s each on 16 vCPUs (AMD EPYC, Intel Xeon).", "HSE06 single point, 4 runs (164 atoms): 439 to 869 s each on 16 vCPUs (AMD EPYC, Intel Xeon)."]}